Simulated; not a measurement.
{"step": "IrH(PF3)4* → Ir(PF3)4* + H*", "face": "IrAl(110)", "about": "Part of a network of reactions for the thermal atomic layer deposition of IrAl on itself. The slab was cut from the crystal at rev-vdW-DF2's lattice (a = 3.006 Å), and is 6.5 Å thick, with its lowest 50% of atoms held and Al and Ir outermost. In rev-vdW-DF2 it had the lowest surface energy, by only 1 to 3%, of 8 endings of 5 low-index faces that aren't polar, each in its smallest cell, at chemical potentials midway between those of the film's equilibria with its two neighbouring solids. In rev-vdW-DF2's tests of this slab with Cl, CO and an adatom, a finer k-mesh than the energies' moved an energy of adsorption by up to 0.04 eV (2.2%), a wider cell (where the site was the same) by 0.02 eV (1.0%), and more held layers by 0.08 eV (4.1%), where the percentages are of those energies' mean size.", "method": "Plane-wave PAW DFT in our DFT code. rev-vdW-DF2 made the structures and vibrations, from starts that learned potentials proposed, and r²SCAN+rVV10, optB88-vdW and RPBE are single points on those structures. optB88-vdW is close kin to rev-vdW-DF2, so their agreement shows little, and RPBE has no dispersion, so it binds large fragments too weakly. A star marks what is adsorbed. Each fragment is alone in its cell on a clean face, where a film that grows is crowded and rough. Energies are electronic, with no zero-point energy unless they say so. The slab is Al56Ir56, with its lowest 56 atoms held, in a cell of 1.79 nm² by 27.5 Å, with a dipole correction. Its k-mesh is 2×2 shifted for structures and 2×2 shifted for energies, which are extrapolated from a Gaussian smearing of 0.2 eV. Each energy had a search for lower electronic states. rev-vdW-DF2's also tested for a magnet, and the other methods have spin only where it found one. Wavenumbers are with the slab held still, so by the reduced mass the stretch of a bond to one of its atoms is too low, by up to about half where that atom is much the lighter. Reactants and products are each at their lowest found, and apart, from runs that aren't among those timed here. For a metal complex that any cycle doses, a whole silane, H2, O2, O3 and N2O, that is only among the forms in which it lands from the gas. Free molecules and solids were relaxed in rev-vdW-DF2 too, in cells and meshes of their own, and each method has one cutoff for them and the slab. Atoms count as bonded within 1.22 times the sum of their covalent radii plus 0.1 Å, and hollows of different stacking aren't told apart.", "search": "The learned potential PET-MAD began 18 scans and 40 guesses with the bonds half made, and refined the lowest, which it also tried at 24 other places. Another learned potential climbed from 32 copies of the lowest tops. A second search began from a low pose of IrH(PF3)4* that DFT had relaxed. DFT tried 4 of the lowest paths, and a lower one may exist. Moves between sites and conformers are taken to be faster than the step. One calculator jumped between all these structures, which is the likely cause of any warning on its trajectory's energy.", "known_errors": ["Against 15 barriers of small molecules on Ru, Rh, Ir and NiAl, derived from measurements (three are those of functionals that match molecular beams, one of them RPBE), the mean absolute error was 0.41 eV (46% of the mean size) in rev-vdW-DF2, 0.50 (55%) in r²SCAN+rVV10, 0.35 (39%) in optB88-vdW and 0.16 (18%) in RPBE. On average rev-vdW-DF2 put the 7 from the gas 0.56 eV (77%) too low, the 5 splittings on the surface 0.29 eV (31%) too low and the 3 recombinations 0.28 eV (22%) too high. In rev-vdW-DF2, 29 differences between them of over 0.2 eV (0.87 on average) were 58% off, and 86% had the right sign. So rev-vdW-DF2 missed our pass mark (0.2 eV and 25%, with differences under 50% off and 85% right in sign). RPBE met it. Trends between faces are barely tested. No measured case had a halogen, a precursor or a large ligand, or was on Mo or a silicide.", "In all 26 whole reactions that were checked against tabulated enthalpies (of metal halides, carbonyls and RuO₄), all four methods put the way from the gaseous precursor to the film too far uphill, by a mean 1.6 to 1.9 eV a molecule (47% to 57% of the mean size). Their spread doesn't show this error, and how it's shared among the steps is unknown.", "A random 162 steps were searched again on PET-MAD alone, about three times as hard and from another seed. In rev-vdW-DF2 its top was over 0.1 eV lower (about 14% of a typical barrier) in 24, and that much higher in 11. Only 10 of the lower ones were converged saddles that lead to the products, and those were at most 0.5 eV lower.", "As a test of the program alone, VASP made r²SCAN+rVV10 single points on the same structures for 1099 steps of smaller fragments without spin. Its barriers differed from our DFT code's by a mean 0.004 eV (0.6% of their mean size), and by at most 0.03."], "outcome": "On the lowest proposed path DFT found no saddle, and its start relaxed straight to the products. The top is no stationary point: DFT relaxed it with its reacting coordinates held where PET-MAD's path was highest, and with springs on any other bond within the adsorbate that was about to part. Its distances from the slab were held too, as a first relaxation slid away from that point or was otherwise unsound.", "top_above_the_reactants_eV": {"r²SCAN+rVV10": 0.58, "optB88-vdW": 0.71, "RPBE": 1.12}, "top_above_the_free_molecule_eV": {"r²SCAN+rVV10": -0.13, "optB88-vdW": -0.06, "RPBE": 1.42, "signs": "differ"}, "reaction_energy_eV": {"rev-vdW-DF2": -1.2, "r²SCAN+rVV10": -1.56, "optB88-vdW": -0.99, "RPBE": 0.2, "range": "1.76 eV, 178% of their mean size (0.57 eV without RPBE)", "signs": "differ, but only by RPBE's"}, "rates": {"about": "By transition-state theory, at kT/h over the highest in free energy of the top and the two sides, with no tunnelling, diffusion or count of equivalent paths. Where two fragments meet, a constant is per site, and is to be multiplied by both coverages. The adsorbate's atoms vibrate harmonically on a rigid slab, with imaginary modes and those under 50 cm⁻¹ raised to that, which understates the entropy of what is loosely bound.", "°C": [200, 300, 400], "forward": {"rev-vdW-DF2_zero_point_change_to_the_top_eV": -0.08, "rev-vdW-DF2_prefactor_over_the_top_at_300_°C_per_s": "3.3e+12", "log10_rate_constant_per_s": {"rev-vdW-DF2": [5.9, 7.1, 8.0], "r²SCAN+rVV10": [7.2, 8.2, 8.9], "optB88-vdW": [5.7, 7.0, 7.8], "RPBE": [1.4, 3.4, 4.8], "range": [5.8, 4.8, 4.1], "range_without_RPBE": [1.5, 1.2, 1.1]}}, "backward": {"rev-vdW-DF2_zero_point_change_to_the_top_eV": -0.01, "rev-vdW-DF2_prefactor_over_the_top_at_300_°C_per_s": "4.6e+13", "log10_rate_constant_per_s": {"rev-vdW-DF2": [-6.4, -2.9, -0.4], "r²SCAN+rVV10": [-9.0, -5.0, -2.3], "optB88-vdW": [-4.4, -1.3, 1.0], "RPBE": [4.0, 5.7, 6.9], "range": [13.0, 10.7, 9.2], "range_without_RPBE": [4.6, 3.7, 3.3]}}, "from_the_gas": {"about": "Of an ideal gas that is trapped at every collision, and then either leaves or takes this step, on 15 sites a nm².", "collisions_per_site_and_s_at_10_Pa": [3500.0, 3100.0, 2900.0], "log10_chance_per_collision": {"rev-vdW-DF2": [-6.3, -6.0, -5.8], "r²SCAN+rVV10": [-3.6, -3.8, -3.9], "optB88-vdW": [-4.4, -4.4, -4.4], "RPBE": [-20.2, -17.5, -15.5], "range": [16.6, 13.7, 11.6], "range_without_RPBE": [2.7, 2.2, 1.9]}}}, "in_rev-vdW-DF2": {"apart": {"IrH(PF3)4*": "no bond to the slab", "Ir(PF3)4*": "Ir to 2 Al and 2 Ir; P to 1 Ir (×2); F to 1 Al (×2)", "H*": "H to 1 Ir"}, "along_the_path": {"top": {"eV_against_the_top_on_the_structures_mesh": 0.0, "parting_Ir1–H18_Å": 2.37, "bonded": "H to 1 Ir"}, "after": {"eV_against_the_top_on_the_structures_mesh": -3.5, "parting_Ir1–H18_Å": 3.48, "bonded": "Ir to 2 Al and 1 Ir; P to 1 Ir; H to 1 Ir"}}, "at_the_top": {"bonds_to_the_slab_Å": {"H18–Ir(s)": [1.68]}, "own_bonds_Å": {"Ir1–P3": 2.23, "F2–P3": 1.57, "P3–F4": 1.57, "P3–F5": 1.57, "Ir1–P7": 2.23, "F6–P7": 1.57, "P7–F8": 1.57, "P7–F9": 1.58, "Ir1–P11": 2.21, "F10–P11": 1.57, "P11–F12": 1.58, "P11–F13": 1.57, "Ir1–P15": 2.23, "F14–P15": 1.57, "P15–F16": 1.57, "P15–F17": 1.58}, "bader_charge_e": -0.17, "bader_charges_e": {"Ir1": -0.23, "F2": -0.81, "P3": 2.45, "F4": -0.79, "F5": -0.82, "F6": -0.81, "P7": 2.44, "F8": -0.79, "F9": -0.82, "F10": -0.79, "P11": 2.45, "F12": -0.79, "F13": -0.79, "F14": -0.8, "P15": 2.44, "F16": -0.79, "F17": -0.81}, "work_function_eV": {"clean": 5.18, "with_it": 4.92}, "d_band_centre_of_the_bonded_atoms_when_clean_eV": -1.7, "wavenumbers_cm-1": "106i 22i 16i 10i 10 15 15 28 37 46 50 58 72 79 87 92 167 177 178 183 207 208 211 221 224 238 257 258 327 333 345 347 354 367 374 380 453 479 483 489 507 790 795 801 820 824 833 836 838 846 854 867 876 1442", "structure_Å": "Ir1 0.00 0.00 3.91; F2 -2.69 -1.64 2.85; P3 -1.30 -1.79 3.57; F4 -1.80 -2.58 4.83; F5 -0.69 -3.00 2.79; F6 2.32 2.05 2.76; P7 0.97 1.98 3.55; F8 1.42 2.80 4.81; F9 0.17 3.14 2.85; F10 -2.37 -0.06 6.16; P11 -1.44 0.90 5.33; F12 -2.55 1.91 4.85; F13 -0.87 1.79 6.49; F14 1.95 -2.67 3.82; P15 1.92 -1.12 4.12; F16 2.65 -1.16 5.51; F17 3.17 -0.68 3.27; H18 -0.01 -0.06 1.54; Ir(s) -0.19 0.19 -0.11"}}, "notes": ["IrH(PF3)4* is taken as it lands from the gas, with no full bond from its Ir to the slab. A form with one may be much lower, and may be the one in which it lands on another face.", "Whatever has over nine atoms other than H is in a wider cell than the rest. Each energy is taken against its own cell's clean slab.", "Past the top further bonds part, to give Ir(PF3)3* + PF3* + H*, so the path doesn't end at the equation's products, and any backward rate follows only from detailed balance.", "In RPBE the reactant lies above the free molecule at this structure, so that method's rates here mean little."], "run_times": ["a search for a fragment's poses with the learned potential PET-MAD (130 atoms): 1,230 s on 16 vCPUs (Intel Xeon).", "a search for a step's saddles with the learned potential PET-MAD, 2 runs (130 atoms): 2,397 to 2,470 s each on 16 vCPUs (Intel Xeon).", "rev-vdW-DF2 search for a saddle and its ends in our DFT code, with the learned potential PET-MAD choosing the steps, 4 runs (130 atoms): 1,023 to 9,356 s each on 16 vCPUs (AMD EPYC, Intel Xeon).", "rev-vdW-DF2 relaxation of a slab in our DFT code (112 atoms): 81 s on 16 vCPUs (AMD EPYC).", "rev-vdW-DF2 single point on a slab in our DFT code, with a search for lower electronic states, 3 runs (112 to 130 atoms): 55 to 792 s each on 16 vCPUs (AMD EPYC, Intel Xeon).", "r²SCAN+rVV10 single point on a slab in our DFT code, with a search for lower electronic states, 2 runs (112 to 130 atoms): 202 to 342 s each on 16 vCPUs (AMD EPYC, Intel Xeon).", "optB88-vdW single point on a slab in our DFT code, with a search for lower electronic states, 2 runs (112 to 130 atoms): 88 to 201 s each on 16 vCPUs (AMD EPYC, Intel Xeon).", "RPBE single point on a slab in our DFT code, with a search for lower electronic states, 2 runs (112 to 130 atoms): 48 to 151 s each on 16 vCPUs (AMD EPYC, Intel Xeon).", "searches for saddles and their ends with a learned potential, and not DFT (130 atoms): 14 s on one shared H100.", "rev-vdW-DF2 relaxation of a held top in our DFT code, with the learned potential PET-MAD choosing the steps, 3 runs (130 atoms): 173 to 475 s each on 16 vCPUs (Intel Xeon).", "rev-vdW-DF2 force constants of an adsorbate by finite differences in our DFT code, 3 runs (130 atoms): 1,794 to 2,496 s each on 16 vCPUs (Intel Xeon)."]}